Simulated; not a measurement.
{"formula": "CaNiSc4O8", "space_group": "R3m", "property": "relaxed structure and formation energy", "method": {"name": "r²SCAN+U (U = 2.4 eV on Ni)", "program": "dft", "known_error": "On oxides and halides with a U in our tests, it missed measured formation enthalpies by 0.03 eV per atom and volumes by 1% on average. Its competing phases and elements may have used any of our builds. Put on one zero, their energies agreed within 0.13 meV per atom in nine of ten, but about one magnetic run in fifty ended in another state."}, "notes": ["A learned potential took the relaxation's first steps, and DFT finished it. No distortion of lower symmetry was looked for, except any that an order of spins or orbitals brings, so the crystal may be unstable against one.", "The hull is built from a list of measured and predicted phases of these elements, in the same method. Most of those were relaxed by a learned potential and then loosely by DFT, which in a few left the potential's cell as it was.", "The energies of the metals with a U, and of O₂, F₂ and Cl₂, each have a shift that is fitted to measured formation enthalpies.", "A label such as Sc1 counts that element's sites, in the structure's order.", "The formation energy is relative to fcc Ca, Ni's fitted energy, hcp Sc (ferromagnetic in r²SCAN, unlike the real metal; the moments lower that metal by about 40 meV per Sc atom) and O₂'s fitted energy.", "Our list of phases has no other structure of this formula, so none was compared.", "Its gap is called direct or indirect in the zone of the magnetic cell, which is twice as large as the crystal's primitive cell and folds its bands.", "In our tests on oxides of divalent Mn or Ni, the gap in r²SCAN with a U was mostly too narrow, by up to 1.8 eV.", "r²SCAN+U can choose the wrong magnetic order, or give one to a crystal that really has none."], "values": {"formation_energy_eV_per_atom": -3.391, "energy_above_hull_meV_per_atom": 83, "band_gap_eV": 4.12, "gap_is_direct": false, "least_direct_gap_eV": 4.19, "density_g_per_cm3": 3.85, "volume_Å3_per_atom": 12.53, "magnetic_order": "antiferromagnetic", "kind_of_order_is_decided_in_this_method": true, "net_moment_μB_per_formula_unit": 0.0, "dimensions_of_bonding": 3, "is_polar": true, "nearest_neighbours_Å": {"Sc–O": 2.02, "Ni–O": 2.08, "Ca–O": 2.17}, "neighbours": {"Ca": "4 O at 2.17 Å [CaO₄ tetrahedron]", "Ni": "6 O (3 at 2.08 and 3 at 2.20 Å) [NiO₆ octahedron, angles 83 to 95°]", "Sc1": "4 O (3 at 2.02 and 1 at 2.03 Å) [ScO₄ tetrahedron]", "Sc2": "6 O (2 at 2.05, 1 at 2.07 and 3 at 2.18 Å) [ScO₆ octahedron, angles 82 to 97°]", "O1": "3 Sc at 2.07 Å and 1 Ca at 2.17 Å", "O2": "4 Sc (1 at 2.03 and 3 at 2.18 Å)", "O3": "3 Sc (1 at 2.02 and 2 at 2.18 Å) and 1 Ni at 2.20 Å", "O4": "2 Sc at 2.05 Å, 1 Ni at 2.08 Å and 1 Ca at 2.17 Å"}, "shortest_distances_of_other_pairs_Å": {"Ni–Sc": 3.06, "Sc–Sc": 3.1, "Ca–Sc": 3.66, "Ca–Ni": 3.71}, "lowest_mixture_of_other_formulas": [{"formula": "CaSc2O4", "space_group": "Pnma", "share_of_atoms": 0.5, "formation_energy_eV_per_atom": -3.776, "structure_is_from": "the Materials Project"}, {"formula": "Sc2O3", "space_group": "Ia-3", "share_of_atoms": 0.357, "formation_energy_eV_per_atom": -3.946, "structure_is_from": "the Materials Project"}, {"formula": "NiO", "space_group": "Fm-3m", "share_of_atoms": 0.143, "formation_energy_eV_per_atom": -1.234, "structure_is_from": "the Materials Project"}], "energy_above_that_mixture_meV_per_atom": 83}, "structure": {"cell": {"a": 6.331, "c": 15.156}, "sites": [["Ca", "3a", 0, 0, 0], ["Ni", "3a", 0, 0, 0.3758], ["Sc", "3a", 0, 0, 0.7541], ["Sc", "9b", 0.1633, 0.8367, 0.2119], ["O", "3a", 0, 0, 0.1429], ["O", "3a", 0, 0, 0.6202], ["O", "9b", 0.159, 0.841, 0.4647], ["O", "9b", 0.188, 0.812, 0.9546]], "relaxed_in": "r²SCAN+U (U = 2.4 eV on Ni)", "before_relaxation": {"source": "a calculated one from the Alexandria database", "space_group": "R3m", "cell": {"a": 6.377, "c": 15.307}, "sites": [["Ca", "3a", 0, 0, 0], ["Ni", "3a", 0, 0, 0.3755], ["Sc", "3a", 0, 0, 0.7539], ["Sc", "9b", 0.1632, 0.8368, 0.2118], ["O", "3a", 0, 0, 0.1426], ["O", "3a", 0, 0, 0.6203], ["O", "9b", 0.1591, 0.8409, 0.4644], ["O", "9b", 0.1876, 0.8124, 0.954]]}}, "notes_on_the_results": {"notes": ["Through its 4 O, Ca shares corners with 3 Ni and 9 Sc. Through its 6 O, Ni shares edges with 6 Sc, and corners with 3 Ca and 3 Sc. Through its 4 O, Sc1 shares corners with 3 Ni and 9 Sc (Sc–O–Sc 121 to 122°). Through its 6 O, Sc2 shares edges with 2 Ni and 4 Sc, and corners with 3 Ca and 3 Sc (Sc–O–Sc 121 to 122°).", "Occupations of the d shells' natural orbitals, out of 1 for each spin, with U = 2.4 eV on Ni: Ni, majority 1.00 × 5 and minority 1.00, 0.99 × 2, 0.14 × 2."]}, "run_times": {"relaxation_and_ground_state": ["The learned potential PET-OMat, first guess at the structure, which DFT may not use (14 atoms): 8 s on 4 vCPUs (AMD EPYC).", "r²SCAN+U single point, 5 runs: from 8 s (14 atoms, 4×4×4 k-mesh, light settings) to 31 s (14 atoms, 6×6×6 k-mesh, spin-polarised) on 4 vCPUs (AMD EPYC), summing to 88 s.", "r²SCAN+U single point, 3 runs (28 atoms, spin-polarised): from 11 s (32 k-points, light settings) to 15 s (108 k-points) on 16 vCPUs (AMD EPYC), summing to 40 s.", "r²SCAN+U relaxation (14 atoms, 4×4×4 k-mesh, spin-polarised, 5 steps): 13 s on 16 vCPUs (AMD EPYC).", "r²SCAN+U single point with band energies, 2 runs (28 atoms, 108 k-points, spin-polarised): 25 s (bands at 17 k-points) and 38 s (bands at 40 k-points) on 16 vCPUs (AMD EPYC).", "Together these used 37 vCPU-minutes."]}}